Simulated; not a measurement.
{"formula": "PrCoSi", "space_group": "P4/nmm", "property": "altermagnetism and spin splitting", "method": {"name": "r²SCAN", "program": "our DFT code", "known_error": "Its classing of a given order agreed with a second analysis for all 137 antiferromagnets in our tests, so it is as sure as the calculated order and structure."}, "notes": ["In the calculated order, spins are opposed in half of the Co–Co pairs at 2.85 Å and in all at 4.03 Å. The real crystal's pattern can be another.", "The class leaves out the moments of the 4f electrons that are held in the core, and so holds only while those have no order of their own.", "The remaining notes are on the crystal's structure and ground state.", "Pr is calculated as trivalent, with its 4f electrons held in the core, so their moment and levels are left out. Its PAW file is pslibrary's, regenerated with an added f projector that was set by agreement with VASP.", "r²SCAN can give a metal moments that are too large, or that the real one lacks, and can choose the wrong order."], "caution": "The crystal's structure or ground state is in some doubt; see the notes after the results.", "structure": {"origin_choice": 2, "cell": {"a": 4.035, "c": 7.185}, "sites": [["Pr", "2c", 0.25, 0.25, 0.3088], ["Co", "2a", 0.75, 0.25, 0], ["Si", "2c", 0.25, 0.25, 0.838]], "relaxed_in": "r²SCAN", "starting_structure": "a calculated one from the Materials Project"}, "values": {"is_altermagnet_without_4f_moments": false, "largest_spin_moment_within_a_sphere_without_4f_moments_μB": 0.85}, "ground_state": {"method": "r²SCAN", "program": "our DFT code", "energy_above_hull_meV_per_atom": 0, "magnetic_order_without_4f_moments": "antiferromagnetic"}, "notes_on_the_results": {"notes": ["It isn't an altermagnet, since a translation takes one spin's atoms to the other's, which makes the two spins' bands the same at every k-point. None of the orders that were searched is one.", "The remaining notes are on the crystal's structure and ground state.", "Learned potentials relaxed some other structures of this formula and put them higher, and DFT didn't calculate them, so one may still be lower.", "In its magnetic order, a distortion strains the crystal by up to 0.9%, which is averaged out in the structure that is given."]}}